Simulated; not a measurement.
{"property": "core-level binding energies and their shifts (XPS)", "surface": "bare RuAl(110)", "species": "SO2 (sulfur dioxide), adsorbed whole. Its S is bonded to 2 Ru of the surface; 1 of its O is bonded to 1 Al of the surface.", "structure_from": "r²SCAN+rVV10 in our DFT code relaxed it, after a search with a learned potential. It's the lowest structure found in which the adsorbate stays whole, and its reactions, which may lead lower, weren't searched for. In that functional it lies at -2.59 eV from the clean slab and the free adsorbate.", "series": ["Core levels after adsorption of SO2 on bare silicides and aluminides, changing the compound"], "slab": "The slab was cut from the bulk crystal, with 4 atomic layers. The lowest 2 are held at the bulk's places. Here its cell has 32 Ru, 32 Al, 2 O and S in all, on 1.00 nm², which makes 1.00 of the added species per nm².", "definition": "A binding energy is the energy that takes one electron out of that atom's core shell, with the other electrons relaxed and the nuclei held, as in the main line of an X-ray photoelectron spectrum (XPS). It counts from the Fermi level. For a shift from a gas, the clean face's work function is added. A shift is this line less the other, so that a positive one is a higher binding energy. Its initial-state part is the change in the depth of the shell's Kohn–Sham level without a hole, and its final-state part is the rest, which is negative where the hole is better screened. Satellites, multiplets and vibrations are left out.", "method": "Plane-wave PAW DFT in VASP 6.6.1, in r²SCAN, RPBE and PBEsol, all on that one structure, with a cutoff of 450 eV, real-space projectors, Gaussian smearing of 0.15 eV, a Γ-centred 3×3 mesh, and the Coulomb kernel cut off across the vacuum. The PAW files are Ru, Al_GW, O and S_GW. Each energy is the difference of two self-consistent total energies, with and without the hole (ΔSCF). The hole is spherical and has no spin, and the rest of the core is frozen. The runs have no spin. The electron goes to the Fermi level. Our own classical correction, for a charge and its mirror image with the calculated dipole, takes out the repulsion of the hole's periodic images. Charges are Bader's, from critic2, and count the hole's own. They're only a rough guide to a shift, since a hole makes its atom's basin swell, and the border between two atoms of one element moves easily. So a species' gain of Bader electrons overstates what the hole draws from the slab, most of all where its atom is bonded to the surface. A bond here is a distance within about 0.4 Å of the sum of two covalent radii.", "scale": "The calculation gives only differences, so each functional is made to match one measured line of each element, which no shift depends on: S 2p3/2 at 170.2 eV in H2S gas (as given by Jolly, 1980); O 1s at 539.9 eV in H2O gas (as given by Ozaki et al., 2016); Ru 3d5/2 at 280 eV from the Fermi level in ruthenium (as given by the X-Ray Data Booklet); Al 2p3/2 at 72.7 eV from the Fermi level in aluminium (as given by Preobrajenski et al., 2021).", "known_errors": "Our lab check was on faces of metals, clean and with atoms or small molecules. r²SCAN missed 19 measured shifts of the substrate's own top atoms by 0.07 eV on average, or 20% of their mean size (RPBE by 0.06 eV and PBEsol by 0.06 eV), and by 0.1 at most, and had the right sign in 15 of the 15 of 0.2 eV or more. It missed 34 binding energies by 0.20 eV on average, or 0.05% (RPBE by 0.26 eV and PBEsol by 0.27 eV), and by 0.7 at most. In a change of those from one species or surface to another it missed by 0.29 eV, or 23% of the changes' mean size. That met our own marks. It had no case like this one, with such a species on this sort of substrate, so these values' errors may be larger. The scale of Ru and Al is set in a metallic crystal, and carries over to other materials less well. On such scales r²SCAN's binding energies of gases were off from measurements by -0.1 to +0.1 eV for Sn, -1.2 to -0.3 eV for Ti, -1.1 to -0.3 eV for Cr, +0.3 to +0.4 eV for Fe and +0.2 to +0.9 eV for Co (at most 0.3%), and no other element was tested. A distance between such a line and another element's has that error too, and shifts between like compounds should be surer. On the molecules by which we chose the PAW files, r²SCAN's shifts differed on average from those of all-electron PySCF, whose whole core relaxes, by 0.29 eV for S (6%; 6 molecules; 0.05 eV in the final-state part alone), 0.03 eV for O (2%; 8 molecules; 0.05 eV in the final-state part alone), 0.34 eV for Ru (5%; 3 molecules; 0.07 eV in the final-state part alone) and 0.15 eV for Al (6%; 6 molecules; 0.09 eV in the final-state part alone). In tests on Al, Cu or Ru, a line moved by 0.02 eV on average and 0.07 at most with the holes twice as far apart, at the same coverage (6 holes, in PBEsol); by 0.01 eV on average and 0.02 at most with a finer k-mesh (6 holes, in PBEsol); by 0.04 eV on average and 0.14 at most with a cutoff of 600 eV and exact projectors (6 holes, in r²SCAN). At the top of a tall species the holes' distance moved one by 0.11 eV. No thicker slab of a metal was tested. No shift of a surface species from a free molecule was checked against measurements, and such a one also has the error of the face's vacuum level. The lines are for this coverage, and include the field of the species in the other cells. In three PBEsol tests outside metals, a quarter of the coverage moved a line by 0.14 to 0.37 eV, or 14 to 27% of the species' change to the vacuum level. A line also depends on its structure: bonds 0.02 Å shorter moved one molecule's Hf 4f by 0.22 eV.", "substrate": {"about": "Its own lines are of a hole in a supercell of 128 atoms of the bulk crystal, at the slab's calculated lattice. The scales' crystals have lattices of their own, so even a pure metal's line can differ a little from the one that sets its scale.", "binding_energy_eV": {"Ru 3d5/2": {"r²SCAN": 278.67, "RPBE": 278.71, "PBEsol": 278.68}, "Al 2p3/2": {"r²SCAN": 71.62, "RPBE": 71.71, "PBEsol": 71.67}}, "clean_face's_work_function_eV": {"r²SCAN": 4.75, "RPBE": 4.58, "PBEsol": 4.8}, "work_function_with_the_species_in_r²SCAN_eV": 5.54}, "lines": [{"line": "S 2p3/2", "atom": "S1", "which_is": "S in SO2, bonded to 2 O, and to 2 Ru of the surface", "atoms_like_it_with_itself": 1, "bond_lengths_ang": {"O": [1.45, 1.57], "surface Ru": [2.24, 2.24]}, "height_over_the_clean_face's_outermost_heavy_atom_ang": 1.7, "binding_energy_eV": {"r²SCAN": 164.95, "RPBE": 164.9, "PBEsol": 164.9}, "shifts": [{"from": "free SO2's S bonded to 2 O", "eV": {"r²SCAN": -5.06, "RPBE": -4.96, "PBEsol": -4.83}, "initial-state_part_in_r²SCAN_eV": -0.66, "final-state_part_in_r²SCAN_eV": -4.4}], "in_r²SCAN": {"bader_charge_without_and_with_the_hole_e": [1.63, 1.08], "species'_gain_of_bader_electrons_with_the_hole": 0.97, "correction_for_the_hole's_images_already_included_eV": 0.0}}, {"line": "O 1s", "atom": "O2", "which_is": "O in SO2, bonded to S, and to Al of the surface", "atoms_like_it_with_itself": 1, "bond_lengths_ang": {"S": [1.57], "surface Al": [1.87]}, "height_over_the_clean_face's_outermost_heavy_atom_ang": 1.9, "binding_energy_eV": {"r²SCAN": 530.18, "RPBE": 530.2, "PBEsol": 530.35}, "shifts": [{"from": "free SO2's O bonded to S", "eV": {"r²SCAN": -4.94, "RPBE": -4.96, "PBEsol": -4.79}, "initial-state_part_in_r²SCAN_eV": -1.08, "final-state_part_in_r²SCAN_eV": -3.86}], "in_r²SCAN": {"bader_charge_without_and_with_the_hole_e": [-1.35, -0.85], "species'_gain_of_bader_electrons_with_the_hole": 0.71, "correction_for_the_hole's_images_already_included_eV": -0.01}}, {"line": "O 1s", "atom": "O3", "which_is": "O in SO2, bonded to S", "atoms_like_it_with_itself": 1, "bond_lengths_ang": {"S": [1.45]}, "height_over_the_clean_face's_outermost_heavy_atom_ang": 3.0, "binding_energy_eV": {"r²SCAN": 529.88, "RPBE": 529.94, "PBEsol": 530.05}, "shifts": [{"from": "free SO2's O bonded to S", "eV": {"r²SCAN": -5.24, "RPBE": -5.22, "PBEsol": -5.09}, "initial-state_part_in_r²SCAN_eV": -1.53, "final-state_part_in_r²SCAN_eV": -3.71}], "in_r²SCAN": {"bader_charge_without_and_with_the_hole_e": [-1.21, -0.77], "species'_gain_of_bader_electrons_with_the_hole": 0.82, "correction_for_the_hole's_images_already_included_eV": -0.02}}, {"line": "Ru 3d5/2", "atom": "Ru4", "which_is": "surface Ru bonded to 6 Al and 4 Ru, and to S of the species", "atoms_like_it_with_itself": 2, "bond_lengths_ang": {"Al": [2.53, 2.6, 2.61, 2.63, 2.68, 2.75], "Ru": [2.9, 2.99, 3.0, 3.02], "species S": [2.24]}, "height_over_the_clean_face's_outermost_heavy_atom_ang": 0.1, "binding_energy_eV": {"r²SCAN": 278.86, "RPBE": 278.88, "PBEsol": 278.85}, "shifts": [{"from": "the substrate's own line", "eV": {"r²SCAN": 0.19, "RPBE": 0.17, "PBEsol": 0.17}, "initial-state_part_in_r²SCAN_eV": 0.21, "final-state_part_in_r²SCAN_eV": -0.02}], "in_r²SCAN": {"bader_charge_without_and_with_the_hole_e": [-1.36, -1.31], "correction_for_the_hole's_images_already_included_eV": 0.0}}, {"line": "Al 2p3/2", "atom": "Al5", "which_is": "surface Al bonded to 6 Ru and 3 Al, and to O of the species", "atoms_like_it_with_itself": 1, "bond_lengths_ang": {"Ru": [2.53, 2.53, 2.59, 2.59, 2.75, 2.75], "Al": [2.93, 2.97, 2.98], "species O": [1.87]}, "height_over_the_clean_face's_outermost_heavy_atom_ang": 0.1, "binding_energy_eV": {"r²SCAN": 72.31, "RPBE": 72.37, "PBEsol": 72.32}, "shifts": [{"from": "the substrate's own line", "eV": {"r²SCAN": 0.69, "RPBE": 0.66, "PBEsol": 0.65}, "initial-state_part_in_r²SCAN_eV": 0.69, "final-state_part_in_r²SCAN_eV": 0.0}], "in_r²SCAN": {"bader_charge_without_and_with_the_hole_e": [2.04, 0.88], "correction_for_the_hole's_images_already_included_eV": 0.0}}], "agreement_of_the_functionals": {"shifts_whose_sign_they_agree_on": 5, "shifts_whose_sign_they_disagree_on": 0, "their_mean_span": "0.12 eV, or 4% of the shifts' mean size"}, "clean_face's_top_atoms'_binding_energies_in_r²SCAN_eV": ["Ru bonded to 6 Al and 4 Ru, 0.0 Å deep: 278.53", "Al bonded to 6 Ru and 4 Al, 0.0 Å deep: 71.71", "Al bonded to 8 Ru and 6 Al, 2.1 Å deep: 71.68", "Ru bonded to 8 Al and 6 Ru, 2.1 Å deep: 278.81"], "structure": {"about": "In Å, with z along the outward normal. The atoms with lines are numbered, and the rest of the species and the slab's nearest atoms follow.", "cell_ang": [[11.907, 0.0, 0.0], [-5.954, 8.42, 0.0], [0.0, 0.0, 20.0]], "atoms": ["S1 0.00 0.00 0.00", "O2 0.00 -1.56 0.19", "O3 0.00 0.68 1.28", "Ru4 -1.50 0.31 -1.63", "Al5 0.00 -1.99 -1.63", "Ru 1.50 0.32 -1.63", "Ru 1.49 -4.03 -1.72", "Ru -1.50 -4.03 -1.72", "Al -2.96 2.38 -1.70", "Ru -1.48 -1.83 -3.76", "Ru 1.47 -1.83 -3.76", "Al -0.01 2.44 -1.74", "Al 0.00 0.27 -3.77", "Al -2.98 -1.87 -1.72", "Al -3.01 0.26 -3.85", "Ru -4.40 0.25 -1.71", "Al 0.00 -3.94 -3.81", "Al 2.97 -1.87 -1.72", "Ru -1.49 2.37 -3.80"]}, "run_times": ["the ground state of a slab in VASP, in PBEsol and then RPBE and then r²SCAN (67 atoms): 1,198 s on 16 vCPUs (AMD EPYC).", "a core hole of a slab in VASP, in PBEsol and then RPBE and then r²SCAN, 5 runs (67 atoms): 751 to 1,158 s each on 16 vCPUs (AMD EPYC, Intel Xeon)."]}